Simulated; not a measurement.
{"formula": "In5As3Se3", "space_group": "Pmm2", "property": "quasiparticle band gap", "method": {"name": "G₀W₀ from r²SCAN, without phonons or spin–orbit coupling, but for the values that name the coupling", "program": "dft", "known_error": "In our tests on 16 semiconductors with heavy atoms, none an oxide, G₀W₀ from r²SCAN missed the measured band gap by 0.2 eV on average without spin–orbit coupling, and by 0.13 with it."}, "notes": ["For the gap with spin–orbit coupling, each band edge is moved as the coupling moves it in r²SCAN.", "The DFT code gives the quasiparticle levels, and our own scripts extrapolate them in plane waves and k-points and interpolate them onto a denser mesh of k-points.", "Coordinates of k are in the reciprocal axes of the conventional cell."], "caution": "Some of these results are doubtful; see the notes after them.", "values": {"band_gap_eV": 1.01, "gap_type": "indirect, but nearly direct", "valence_top_at": "zone-boundary point k = (0, 0.5, 0)", "conduction_bottom_at": "Γ", "least_direct_gap_eV": 1.04, "least_direct_gap_at": "Γ", "numerical_error_eV": 0.08, "quasiparticle_weight_at_valence_top": 0.72, "quasiparticle_weight_at_conduction_bottom": 0.77, "gap_between_the_same_states_in_r²SCAN_eV": 0.43, "gap_between_the_same_states_with_bare_exchange_eV": 6.1, "band_gap_with_spin_orbit_eV": 1.01, "least_direct_gap_with_spin_orbit_eV": 1.03}, "structure": {"cell": {"a": 4.221, "b": 12.622, "c": 5.993}, "sites": [["In", "1a", 0, 0, 0], ["In", "2g", 0, 0.3454, 0.0093], ["In", "2h", 0.5, 0.1721, 0.5038], ["As", "1c", 0.5, 0, 0.2573], ["As", "2g", 0, 0.1735, 0.7608], ["Se", "1b", 0, 0.5, 0.7416], ["Se", "2h", 0.5, 0.351, 0.2812]], "relaxed_in": "r²SCAN+rVV10", "starting_structure": "a calculated one, made by putting other elements into a structure from the Materials Project or the Crystallography Open Database and relaxing it with the learned potential PET-OMat"}, "ground_state": {"method": "r²SCAN+rVV10", "program": "dft", "energy_above_hull_meV_per_atom": 15, "band_gap_eV": 0.4, "magnetic_order": "none"}, "notes_on_the_results": {"notes": ["G₀W₀ starts from r²SCAN without rVV10, whose gap on this structure is 0.43 eV.", "At their nearest, the two edges' k-points lie 0.25 Å⁻¹ apart.", "Other k-points, in another valley or along a flat band, lie so near an edge in energy that whether the gap is direct is too close to tell. Taken at face value, the valence band is 0.03 eV lower at a point near k = (0, 0, 0.06) than at the zone-boundary point k = (0, 0.5, 0).", "On 48 k-points, with the screening and the empty bands cut off at 100 eV, G₀W₀'s gap is an unconverged 0.94 eV. Extrapolating the mesh, from 18 and 48 points, changes that by +0.07 eV. Extrapolating the basis, by runs with harder PAW files and cutoffs of up to 260 eV on a coarser mesh, and by a remainder that is fitted to higher cutoffs in small cells, changes it by −0.01 eV. The numerical error is about ±0.08 eV, mostly from the k-mesh.", "Spin–orbit coupling changes r²SCAN's gap by under 0.02 eV."]}, "run_times": {"this_property": ["G₀W₀@r²SCAN quasiparticle energies with their ground state, 2 runs (11 atoms): 35 s (18 k-points, 804 bands, 100 eV screening cutoff) and 68 s (4 k-points, 1,636 bands, 165 eV screening cutoff) on 16 vCPUs (AMD EPYC).", "G₀W₀@r²SCAN quasiparticle energies with their ground state, 2 runs (11 atoms): 67 s (48 k-points, 804 bands, 100 eV screening cutoff) and 86 s (4 k-points, 3,138 bands, 260 eV screening cutoff) on 60 vCPUs (AMD EPYC).", "G₀W₀@r²SCAN quasiparticle energies with their ground state, 2 runs (11 atoms, 4 k-points): 36 s (804 bands, 100 eV screening cutoff) and 70 s (879 bands, 105 eV screening cutoff) on 4 vCPUs (AMD EPYC).", "r²SCAN+rVV10 single point with band energies, 2 runs (11 atoms, 72 k-points): 35 s (bands at 17 k-points) and 39 s (bands at 1 k-point) on 4 vCPUs (Intel Xeon Platinum 8259CL).", "r²SCAN single point, 2 runs (11 atoms): 13 s (32 k-points) and 19 s (150 k-points) on 4 vCPUs.", "r²SCAN single point with band energies, 3 runs (11 atoms, 72 k-points): from 13 s (bands at 1 k-point) to 39 s (bands at 101 k-points) on 4 vCPUs, summing to 66 s.", "r²SCAN+SOC single point with band energies (11 atoms, 60 k-points, with a search for the band edges over many further k-points): 21 s on 16 vCPUs (AMD EPYC).", "Together these used 3.4 vCPU-hours."]}}